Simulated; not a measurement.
{"formula": "BaSn2O3", "space_group": "C2", "property": "spin–orbit splittings at the band edges", "method": {"name": "r²SCAN with spin–orbit coupling", "program": "dft", "known_error": "In our tests on 11 semiconductors with no atom heavier than tellurium, r²SCAN's split-off energies were typically 5% under the measured ones (in Carrier and Wei, arXiv:cond-mat/0403409), while its gaps are usually too narrow, and its spin splittings have had only one test against measurement (Sakano et al., arXiv:1205.3005)."}, "notes": ["The bands, and so the gap, were made self-consistent with spin–orbit coupling, with no atom moved.", "Coordinates of k are in the reciprocal axes of the conventional cell.", "The remaining notes are on the crystal's structure and ground state.", "The gap in r²SCAN is typically 20 to 30% too narrow, by our tests."], "caution": "The crystal's structure or ground state is in some doubt; see the notes after the results.", "structure": {"cell": {"a": 10.731, "b": 5.851, "c": 8.148, "beta": 92.01}, "sites": [["Ba", "2a", 0, 0, 0], ["Ba", "2b", 0, -0.0066, 0.5], ["Sn", "4c", 0.1772, 0.5013, 0.7225], ["Sn", "4c", 0.1781, 0.4699, 0.1982], ["O", "4c", 0.1396, 0.8496, 0.7587], ["O", "4c", 0.1401, 0.1289, 0.2627], ["O", "4c", 0.163, 0.3767, 0.9549]], "relaxed_in": "r²SCAN", "starting_structure": "a calculated one from the Open Quantum Materials Database"}, "values": {"r²SCAN_gap_without_the_coupling_eV": 2.05, "r²SCAN_gap_with_the_coupling_eV": 2.02, "valence_top_at": "near k = (0.29, 0.04, −0.06)", "conduction_bottom_at": "near k = (0.75, 0.4, −0.03)", "valence_spin_splitting_meV": 7, "conduction_spin_splitting_meV": 43}, "ground_state": {"method": "r²SCAN", "program": "dft", "energy_above_hull_meV_per_atom": 92, "magnetic_order": "none"}, "notes_on_the_results": {"notes": ["Without the coupling, neither edge is a threefold level that lies clear of the other bands, so no split-off energy is given.", "Spins at the valence edge: the band's two branches lie 6.9 meV apart. The edge lies 0.182 Å⁻¹ from Γ, where time reversal makes them meet, and 18 meV higher than the band there. That is more than the splitting, so the edge has been moved by something else, and no linear coefficient describes it.", "Spins at the conduction edge: the band's two branches lie 43 meV apart. The edge lies 0.185 Å⁻¹ from the zone-boundary point k = (0.5, 0.5, 0), where time reversal makes them meet, and 69 meV lower than the band there. That is more than the splitting, so the edge has been moved by something else, and no linear coefficient describes it. Close to that point the band's branches part by 2αk, with α of 0.27 eV Å roughly along [2 −3 0] and next to nothing across it, which doesn't count as the edge's.", "The remaining notes are on the crystal's structure and ground state.", "Another structure of this formula, one from OQMD in space group C2/c, lies 8 meV per atom below the crystal."]}, "run_times": {"this_property": ["r²SCAN+SOC single point with band energies (12 atoms, 36 k-points, with a search for the band edges over many further k-points): 45 s on 16 vCPUs (AMD EPYC)."]}}